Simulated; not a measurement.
{"formula": "Tl3GeF7", "space_group": "Cm", "property": "electric field gradients and quadrupole couplings", "method": {"name": "r²SCAN+rVV10", "program": "dft", "known_error": "In our tests on 74 crystals, 83 quadrupole couplings of various elements lay typically 10% from the measured ones, and within 25% four times in five, though small ones can be far off."}, "notes": ["The gradients are for atoms at rest. Vzz is the tensor's principal value of largest size. A coupling is the size of eQVzz/h, for the isotope's tabulated quadrupole moment Q (Stone, IAEA, INDC(NDS)-0833, 2021). A site's number counts its element's sites in the structure's order.", "Spin–orbit coupling is left out, which can move the gradients at and beside Tl. In our tests it moved some heavy elements' by next to nothing, and Bi's in Bi₂Se₃ by over half.", "We haven't compared a gradient at Tl1 and Tl2 with measurement, so the known error doesn't cover it.", "The remaining notes are on the crystal's structure and ground state.", "Without spin–orbit coupling, the gap in r²SCAN+rVV10 of a halide of Tl or Pb is typically about 10% too narrow.", "With spin–orbit coupling a gap in r²SCAN+rVV10 is usually too narrow, so it needn't be nearer the real one than the gap without."], "caution": "Some of these results are doubtful; see the notes after them.", "values": {"sites": {"Tl1": {"Vzz_1e21_V_per_m2": -22.3, "asymmetry": 0.31}, "Tl2": {"Vzz_1e21_V_per_m2": -15.3, "asymmetry": 0.44}, "Ge": {"Vzz_1e21_V_per_m2": 0.38, "asymmetry": 0.98, "isotope": "73Ge", "quadrupole_coupling_size_MHz": 1.78, "highest_NQR_line_MHz": 0.272}, "F1": {"Vzz_1e21_V_per_m2": -3.7, "asymmetry": 0.9}, "F2": {"Vzz_1e21_V_per_m2": 11.8, "asymmetry": 0.07}, "F3": {"Vzz_1e21_V_per_m2": 13.8, "asymmetry": 0.05}, "F4": {"Vzz_1e21_V_per_m2": 12.9, "asymmetry": 0.03}, "F5": {"Vzz_1e21_V_per_m2": 13.5, "asymmetry": 0.06}}}, "structure": {"cell": {"a": 8.182, "b": 7.969, "c": 6.84, "beta": 117.88}, "sites": [["Tl", "2a", 0, 0, 0], ["Tl", "4b", -0.0006, 0.2529, 0.5354], ["Ge", "2a", 0.5028, 0, 0.0592], ["F", "2a", 0.0611, 0, 0.3725], ["F", "2a", 0.3708, 0, 0.2126], ["F", "2a", 0.6399, 0, 0.9182], ["F", "4b", 0.1475, 0.3384, 0.2468], ["F", "4b", 0.3533, 0.1606, 0.8799]], "relaxed_in": "r²SCAN+rVV10", "starting_structure": "a calculated one from the Alexandria database"}, "ground_state": {"method": "r²SCAN+rVV10", "program": "dft", "energy_above_hull_meV_per_atom": 36, "magnetic_order": "none"}, "notes_on_the_results": {"notes": ["By Löwdin's projections, Ge's p orbital along the axis of Vzz holds 0.46 electrons, and the two across it 0.47 each on average. These counts move charge from anions to cations, so they compare only between sites with like neighbours, and to about 0.03 electron. In our tests an imbalance of under 0.2 electron followed the gradient poorly.", "Where the asymmetry is near 1, Vzz's sign and axis say little.", "The remaining notes are on the crystal's structure and ground state.", "Another structure of this formula, one from the Materials Project in space group P4/mbm, lies 16 meV per atom below the crystal."]}, "run_times": {"this_property": ["r²SCAN+rVV10 single point with electric field gradients (11 atoms, 192 k-points): 5 s on 16 vCPUs (AMD EPYC).", "r²SCAN+rVV10 single point (11 atoms, 192 k-points): 13 s on 16 vCPUs (Intel Xeon).", "Together these used 4.8 vCPU-minutes."]}}